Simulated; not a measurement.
{"formula": "EuMn7O12", "space_group": "Im-3", "property": "band gap", "method": {"name": "HSE06, without phonons or spin–orbit coupling", "program": "dft", "known_error": "In our tests HSE06 and r²SCAN disagreed on which magnets are half-metals, as on Co₂MnSi and Co₂FeSi, and we have no test of one spin's gap against measurement."}, "notes": ["HSE06 exaggerates a metal's splitting of the spins, and can make a half-metal of one that really has no such gap, or no moments.", "The calculation keeps the crystal's symmetry, so it could miss a gap that needs orbitals or charges to order, or atoms to pair.", "The remaining notes are on the crystal's structure and ground state.", "r²SCAN puts Eu's filled 4f levels too high, which narrows the gap of a compound of divalent Eu or closes it, and its volume can be 5% too small. It also binds trivalent Eu too weakly, by about 0.6 eV for each Eu atom beyond its usual error, in our test against measurement.", "r²SCAN+U can choose the wrong magnetic order, or give one to a crystal that really has none."], "caution": "The crystal's structure or ground state is in some doubt; see the notes after the results.", "structure": {"cell": {"a": 7.443}, "sites": [["Eu", "2a", 0, 0, 0], ["Mn", "6b", 0, 0.5, 0.5], ["Mn", "8c", 0.25, 0.25, 0.25], ["O", "24g", 0, 0.1767, 0.3087]], "relaxed_in": "r²SCAN+U (U = 1.7 eV on Mn)", "starting_structure": "a calculated one from the Open Quantum Materials Database"}, "values": {"band_gap_eV": 0.0, "gap_of_one_spin_eV": 5.01, "sizes_of_the_largest_moments_within_atomic_spheres_μB": {"Eu": 6.22, "Mn": 3.48}}, "measured": ["Measured on EuMn7O12 (monoclinic quadruple perovskite I2/m, C2/m): ordered moment 3.24 μB (for Mn, 1.5 K, neutron powder diffraction)."], "ground_state": {"method": "r²SCAN+U", "program": "dft", "energy_above_hull_meV_per_atom": 6, "band_gap_eV": 0.0, "magnetic_order": "ferromagnetic", "kind_of_order_is_decided_in_this_method": false}, "notes_on_the_results": {"notes": ["It is a half-metal in HSE06: the minority spin has a gap of 5.01 eV, with the Fermi level about 2.9 eV above the gap's lower edge.", "In r²SCAN+U it is a half-metal too.", "The remaining notes are on the crystal's structure and ground state.", "Its Eu has a moment of about 6 μB, which marks it as trivalent, or nearly so. The real trivalent ion has no moment in its ground state, since its orbital moment, which is left out here, cancels its spin. r²SCAN+U also puts its one empty majority-spin 4f level at or just above the Fermi level, which closes any real gap or makes it far too narrow.", "The magnetic order is undecided, since the states that were compared may fill their orbitals differently.", "The crystal comes out as a metal with its U, which suits insulators: a U favours moments, and an order of charges or orbitals that would open a gap can be missed."]}, "run_times": {"this_property": ["HSE06 single point with band energies, 2 runs (20 atoms, 96 k-points, spin-polarised): 2.1 min (bands at 8 k-points) and 2.9 min (bands at 9 k-points) on 16 vCPUs (AMD EPYC).", "PBEsol+U single point, 6 runs (20 atoms, 16 k-points, spin-polarised): 10 to 11 s each on 4 vCPUs (AMD EPYC), summing to 64 s.", "PBEsol+U search for the lowest filling of the orbitals (20 atoms, 16 k-points, spin-polarised, light settings): 7.2 min on 4 vCPUs (AMD EPYC).", "Together these used 1.9 vCPU-hours."]}}